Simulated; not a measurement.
{"formula": "Ba2Ca2BiPO", "space_group": "I4mm", "property": "dielectric response", "method": {"name": "r²SCAN perturbation theory for the field, and r²SCAN+rVV10 finite displacements for the vibrations, at 0 K", "program": "dft", "known_error": "In our tests against measurements, in r²SCAN, electronic permittivities of main-group and closed-shell compounds were typically 4% too high (65 crystals), and static ones from 20 to 40 were 16% off (20, mostly measured at room temperature)."}, "notes": ["In our tests on crystals that have gaps under 1.5 eV and no Pb or Bi, the electronic permittivity was up to 40% off.", "The indices and the reflectance, at normal incidence, hold well below the gap and above the vibrations, and the polarisability is by Clausius and Mossotti's relation. A single permittivity is a mean over directions, and the single index and the reflectance follow from the mean electronic permittivity. The principal indices are listed lowest first, and the birefringence is their spread.", "Tensors have x along a and y in the plane of a and b, and a Born tensor is that of the atom at its site's listed position, with a row for each direction of the field. An element's sites are numbered in the structure's order.", "The listed frequencies are harmonic, at Γ and transverse, with each degenerate set given once. Stability away from Γ wasn't calculated.", "The static permittivity is for a cell that keeps its shape, so it leaves out any part from a piezoelectric strain.", "The remaining notes are on the crystal's structure and ground state.", "The ground state's two gaps alone don't show whether spin–orbit coupling has inverted the bands.", "Without spin–orbit coupling, the gap in r²SCAN+rVV10 of a compound of Pb, Bi or Po can be far wider than the real one, as it is in PbTe and Bi₂Te₃.", "With spin–orbit coupling a gap in r²SCAN+rVV10 is usually too narrow, unless the bands are inverted, so it needn't be nearer the real one than the gap without."], "caution": "Some of these results are doubtful; see the notes after them.", "structure": {"cell": {"a": 4.769, "c": 17.398}, "sites": [["Ba", "2a", 0, 0, 0], ["Ba", "2a", 0, 0, 0.3401], ["Ca", "4b", 0, 0.5, 0.1563], ["Bi", "2a", 0, 0, 0.7905], ["P", "2a", 0, 0, 0.5407], ["O", "2a", 0, 0, 0.1526]], "relaxed_in": "r²SCAN+rVV10", "starting_structure": "a calculated one from the Open Quantum Materials Database"}, "values": {"static_permittivity": 21.5, "electronic_permittivity": 8.16, "ionic_permittivity": 13.4, "refractive_index": 2.86, "principal_refractive_indices": [2.635, 2.962, 2.962], "birefringence": 0.327, "reflectance_below_the_gap": 0.232, "electronic_polarisability_Å3_per_formula_unit": 33.3, "static_permittivity_tensor": [[22.5, 0, 0], [0, 22.5, 0], [0, 0, 19.6]], "electronic_permittivity_tensor": [[8.77, 0, 0], [0, 8.77, 0], [0, 0, 6.94]], "born_charges_e": [{"site": "Ba1", "mean": 2.72, "tensor": [[2.74, 0, 0], [0, 2.74, 0], [0, 0, 2.69]]}, {"site": "Ba2", "mean": 2.51, "tensor": [[2.75, 0, 0], [0, 2.75, 0], [0, 0, 2.02]]}, {"site": "Ca", "mean": 2.26, "tensor": [[2.72, 0, 0], [0, 1.96, 0], [0, 0, 2.11]]}, {"site": "Bi", "mean": -3.11, "tensor": [[-3.37, 0, 0], [0, -3.37, 0], [0, 0, -2.59]]}, {"site": "P", "mean": -3.5, "tensor": [[-3.55, 0, 0], [0, -3.55, 0], [0, 0, -3.4]]}, {"site": "O", "mean": -3.14, "tensor": [[-3.24, 0, 0], [0, -3.24, 0], [0, 0, -2.94]]}], "infrared_active_frequencies_cm-1": [58, 67, 97, 98, 109, 158, 170, 196, 235, 293, 308], "permittivity_that_each_adds": [1.4, 2.33, 0.41, 1.49, 0.25, 4.7, 0.27, 0.61, 0.01, 1.28, 0.61], "other_optical_frequencies_cm-1": [148], "highest_polar_longitudinal_frequency_cm-1": 355}, "ground_state": {"method": "r²SCAN+rVV10", "program": "dft", "energy_above_hull_meV_per_atom": 21, "magnetic_order": "none"}, "notes_on_the_results": {"notes": ["The least direct gap is only 0.60 eV in r²SCAN+rVV10, whose gaps are usually too narrow, and spin–orbit coupling is left out, so the electronic permittivity and the figures that follow from it may be far off.", "Of the 13.4 that the ions add to the mean permittivity, 4.70 comes from the vibration at 158 cm⁻¹ (kinetic energy 72% P and 27% Ca), 2.33 from that at 67 cm⁻¹ (78% Ba and 15% Bi) and 1.49 from that at 98 cm⁻¹ (45% Ba, 37% Ca and 12% P). The lowest vibration that adds 0.1 or more is at 58 cm⁻¹ (70% Ba and 28% Bi), and adds 1.40. The polar vibrations' mean frequency, weighted by what each adds and taken over inverse squares, is 98 cm⁻¹.", "The lowest optical vibration's kinetic energy is 70% Ba and 28% Bi, and the highest one's 69% O and 29% Ca.", "Spin–orbit coupling more than halves the gap in r²SCAN+rVV10, so these values, which leave it out, may be far off."]}, "run_times": {"this_property": ["r²SCAN+rVV10 finite-difference Γ-point phonons with their ground state (7 atoms, 243 k-points): 1.9 min on 16 vCPUs (Intel Xeon).", "r²SCAN DFPT permittivity and Born charges with their ground state (7 atoms, 243 k-points, further k-points of its own for the field's response): 54 s on 16 vCPUs (Intel Xeon).", "Together these used 44 vCPU-minutes."]}}